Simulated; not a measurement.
{"formula": "TaPd2Pt", "space_group": "I4/mmm", "property": "relaxed structure and formation energy", "method": {"name": "r²SCAN", "program": "dft", "known_error": "On alloys and other crystals with few anions or none in our tests, it missed measured formation enthalpies by 0.05 eV per atom and volumes by 1.5% on average. Its competing phases and elements may have used any of our builds. Put on one zero, their energies agreed within 0.13 meV per atom in nine of ten, but about one magnetic run in fifty ended in another state."}, "notes": ["A learned potential took the relaxation's first steps, and DFT finished it. No distortion of lower symmetry was looked for, except any that an order of spins or orbitals brings, so the crystal may be unstable against one.", "The values with spin–orbit coupling rest on a further run, with no atom moved. All the others leave it out.", "The hull is built from a list of measured and predicted phases of these elements, in the same method. Most of those were relaxed by a learned potential and then loosely by DFT, which in a few left the potential's cell as it was.", "In our tests the cohesive energies of 22 transition metals missed by 0.4 eV per atom on average, and a compound carries its elements' errors in proportion.", "The states at the Fermi level are averaged over about 0.1 eV.", "The formation energy is relative to bcc Ta, fcc Pd (ferromagnetic in r²SCAN, unlike the real metal; the moments lower that metal by about 10 meV per Pd atom) and fcc Pt."], "values": {"formation_energy_eV_per_atom": -0.587, "energy_above_hull_meV_per_atom": 26, "cohesive_energy_eV_per_atom": 6.05, "band_gap_eV": 0.0, "states_at_fermi_level_per_eV_per_atom": 0.37, "unenhanced_sommerfeld_coefficient_mJ_per_K2_per_mol_of_atoms": 0.87, "density_g_per_cm3": 15.94, "volume_Å3_per_atom": 15.33, "magnetic_order": "none", "formation_energy_with_spin_orbit_eV_per_atom": -0.579, "band_gap_with_spin_orbit_eV": 0.0, "states_at_fermi_level_with_spin_orbit_per_eV_per_atom": 0.39, "dimensions_of_bonding": 3, "is_polar": false, "nearest_neighbours_Å": {"Pd–Pd": 2.75, "Ta–Pt": 2.75}, "neighbours": {"Ta": "4 Pt at 2.75 Å and 8 Pd at 2.81 Å [cuboctahedron]", "Pd": "4 Pd at 2.75 Å, 4 Ta at 2.81 Å and 4 Pt at 2.81 Å [cuboctahedron]", "Pt": "4 Ta at 2.75 Å and 8 Pd at 2.81 Å [cuboctahedron]"}, "shortest_distances_of_other_pairs_Å": {"Ta–Ta": 3.88, "Pt–Pt": 3.88}, "lowest_mixture_of_other_formulas": [{"formula": "TaPd3", "space_group": "I4/mmm", "share_of_atoms": 0.5, "formation_energy_eV_per_atom": -0.481, "structure_is_from": "the Materials Project"}, {"formula": "TaPdPt2", "space_group": "P2_1/m", "share_of_atoms": 0.5, "formation_energy_eV_per_atom": -0.73, "structure_is_from": "our own calculations"}], "energy_above_that_mixture_meV_per_atom": 18}, "structure": {"cell": {"a": 3.885, "c": 8.128}, "sites": [["Ta", "2a", 0, 0, 0], ["Pd", "4d", 0, 0.5, 0.25], ["Pt", "2b", 0, 0, 0.5]], "relaxed_in": "r²SCAN", "before_relaxation": {"source": "a calculated one, made by putting other elements into a structure from the Materials Project or the Crystallography Open Database and relaxing it with the learned potential PET-OMat", "space_group": "I4/mmm", "cell": {"a": 3.909, "c": 8.197}, "sites": [["Ta", "2a", 0, 0, 0], ["Pd", "4d", 0, 0.5, 0.25], ["Pt", "2b", 0, 0, 0.5]]}}, "notes_on_the_results": {"notes": ["The crystal lies 26 meV per atom above another structure of this formula, one built by analogy with a form of TaNi₂Pt, in space group I-4m2. That structure has a formation energy of −0.613 eV per atom and 15.3 Å³ per atom, and is listed with 4 atoms in its primitive cell. On its own mesh of k-points, that structure's gap is zero in r²SCAN.", "No lower state came from starting with parallel or opposed spins."]}, "run_times": {"relaxation_and_ground_state": ["The learned potential PET-MAD, first guess at the structure, which DFT may not use (4 atoms): 8 s on 4 vCPUs (Intel Xeon).", "r²SCAN single point, 8 runs: from 5 s (4 atoms, 128 k-points, spin-polarised) to 19 s (8 atoms, 300 k-points, spin-polarised, light settings) on 4 vCPUs (Intel Xeon), summing to 90 s.", "r²SCAN relaxation, 2 runs (4 atoms, 5 steps): 12 s (600 k-points) and 23 s (3,456 k-points) on 4 vCPUs (AMD EPYC).", "r²SCAN single point with band energies (4 atoms, 800 k-points, bands at 301 k-points): 8 s on 4 vCPUs (AMD EPYC 9R45).", "r²SCAN single point with density of states (4 atoms, 3,087 k-points): 9 s on 4 vCPUs (AMD EPYC 9R45).", "r²SCAN+SOC single point with density of states (4 atoms, 3,087 k-points): 33 s on 4 vCPUs (Intel Xeon 6975P-C).", "Together these used 12 vCPU-minutes."]}}